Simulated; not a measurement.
{"formula": "Ag4In5", "space_group": "C2/m", "property": "orbital make-up of the electronic states", "method": {"name": "r²SCAN, with Löwdin's projections of the states", "program": "our DFT code", "known_error": "In our tests on 61 crystals, our DFT code and VASP agreed within 0.05 eV on a centre and 1 point on a share nine times in ten, but another choice of orbitals often changes a share by 10 to 60% of itself, and typically moves a centre by 0.1 eV, or by 0.3 for an early metal's d and 0.7 for a metal's p."}, "notes": ["Our DFT code projects the states on free atoms' orbitals, made orthogonal by Löwdin's method, and our own script averages over energy, so counts and shares are approximate.", "A shell's centre is the mean energy of the middle 80% of its filled states, over all its element's atoms, and its marks are the means around their 10% and 90% points. Its count includes its share of the bonds, so a formally empty shell has one too.", "Energies are from the Fermi level, and states are counted down to −12 eV, or −17 for In 5s and In 5p. A shell may have gaps between its marks, so its centre is a mean and needn't be a level. Weight in a distant band can pull a mark far out, and the centre too.", "Densities of states are of both spins, and are converged to about 5%, except beside narrow peaks and in dips. Those at the Fermi level are averaged over about 0.1 eV, so beside a steep edge they take in its tail.", "The rest of the states lies in shells that aren't named, such as most elements' outer s, or in no orbital, as between the atoms. Most metals' empty p shells aren't projected on, so their neighbours' counts and shares take in part of that weight.", "These states are calculated without spin–orbit coupling, which would split In 5p."], "structure": {"cell": {"a": 10.667, "b": 3.316, "c": 11.874, "beta": 108.89}, "sites": [["Ag", "4i", 0.3862, 0, 0.3952], ["Ag", "4i", 0.4618, 0, 0.1845], ["In", "2a", 0, 0, 0], ["In", "4i", 0.1211, 0, 0.3955], ["In", "4i", 0.2615, 0, 0.8186]], "relaxed_in": "r²SCAN", "starting_structure": "a calculated one from the Alexandria database"}, "values": {"filled_shells": {"Ag 4d": {"electrons_per_atom": 9.8, "centre_eV": -5.29, "lower_mark_eV": -6.2, "upper_mark_eV": -4.3}, "In 5s": {"electrons_per_atom": 1.3, "centre_eV": -5.13, "lower_mark_eV": -8.3, "upper_mark_eV": -1.1}, "In 5p": {"electrons_per_atom": 2.1, "centre_eV": -3.38, "lower_mark_eV": -7.3, "upper_mark_eV": -0.6}}, "states_at_the_fermi_level_per_eV_per_atom": 0.34, "mean_states_per_eV_per_atom_in_ranges_from_the_fermi_level": {"−1.5 to 0 eV": 0.35, "−0.3 to 0 eV": 0.32, "0 to 0.3 eV": 0.32, "0 to 1.5 eV": 0.34}, "shares_at_the_fermi_level_percent": {"In 5p": 63, "In 5s": 19, "Ag 4d": 6, "the rest": 12}, "states_at_the_fermi_level_per_eV_per_atom_of_its_element": {"Ag 4d": 0.048, "In 5s": 0.12, "In 5p": 0.38}}, "ground_state": {"method": "r²SCAN", "program": "our DFT code", "energy_above_hull_meV_per_atom": 74, "magnetic_order": "none"}, "notes_on_the_results": {"notes": ["Within 1.5 eV of the Fermi level the density of states, per eV and atom and averaged over about 0.1 eV, is highest (0.40) at −0.95 eV. Within 1.5 eV of the Fermi level it is lowest (0.28) at +0.40 eV."]}, "run_times": {"this_property": ["Our DFT code, r²SCAN single point with density of states (9 atoms, 11×11×11 k-mesh, 21×21×21 k-mesh for the density of states): 3.1 min on 16 vCPUs (AMD EPYC)."]}}